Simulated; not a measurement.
{"formula": "AgPtAsS2", "space_group": "Cmc2_1", "property": "Seebeck coefficient against doping and temperature", "of": {"carriers": "holes"}, "method": {"name": "Boltzmann equation at a constant relaxation time, on HSE06's bands with spin–orbit coupling, as our own script fitted them to its levels and r²SCAN's", "program": "The DFT code and BoltzTraP2 26.3.1", "known_error": "In our tests on 16 doped crystals with gaps under 1 eV in r²SCAN, it missed 66 measured coefficients by 20 μV/K in the median, and nine in ten by under 70. Our checks add no k-points between the lines that a note describes, so a value can occasionally be off by several times what they show, above all where many bands cross near an edge, as in a supercell."}, "notes": ["Each mass is that of one parabolic band with as many holes and the same conductivity or Seebeck coefficient. Those are of the holes alone, and count the undoped crystal's own among them.", "The values without an axis are for grains of all orientations side by side.", "While one sign of carrier conducts, the coefficient depends on how the relaxation time changes with energy, and not on its length. The second set of values has scattering in proportion to the density of states, which in doped crystals missed measurements by more, nearly always falling short, and sometimes had the wrong sign.", "Doping only moves the Fermi level in the static crystal's bands, which is crude at 10²¹ per cm³. Phonon drag and polarons are left out, and whether the crystal can be so doped or so heated isn't calculated.", "The remaining notes are on the crystal's structure and ground state.", "r²SCAN puts Cu's and Ag's filled d levels too high, so such a compound's gap is typically 0.6 to 1.1 eV too narrow, and can close."], "caution": "Some of these results are doubtful; see the notes after them.", "structure": {"cell": {"a": 3.789, "b": 17.255, "c": 5.93}, "sites": [["Ag", "4a", 0, 0.0373, 0], ["Pt", "4a", 0, 0.316, 0.0099], ["As", "4a", 0, 0.2676, 0.4019], ["S", "4a", 0, 0.0989, 0.6107], ["S", "4a", 0, 0.3695, 0.6374]], "relaxed_in": "r²SCAN", "starting_structure": "a calculated one, made by putting other elements into a structure from the Materials Project or the Crystallography Open Database and relaxing it with the learned potential PET-OMat"}, "values": {"net_doping_per_cm3": [1e+18, 1e+19, 1e+20, 1e+21], "seebeck_coefficient_microvolt_per_K": {"300 K": [430, 236, 80, 34], "600 K": [515, 325, 148, 71], "900 K": [73, 372, 212, 105]}, "seebeck_coefficient_with_scattering_by_density_of_states_microvolt_per_K": {"300 K": [384, 192, 45, -66], "600 K": [460, 269, 89, -48], "900 K": [172, 307, 132, -19]}, "seebeck_coefficient_by_axis_microvolt_per_K": {"a": {"300 K": [431, 238, 80, 16], "600 K": [516, 324, 144, 45], "900 K": [186, 370, 199, 77]}, "b": {"300 K": [427, 234, 79, 40], "600 K": [513, 325, 149, 69], "900 K": [7, 366, 213, 100]}, "c": {"300 K": [428, 235, 82, 76], "600 K": [514, 332, 162, 129], "900 K": [-107, 384, 253, 162]}}, "conductivity_over_relaxation_time_1e18_per_ohm_m_s": {"300 K": [0.053, 0.53, 4.9, 23], "600 K": [0.048, 0.47, 4.3, 22], "900 K": [0.11, 0.39, 3.5, 20]}, "conductivity_over_relaxation_time_by_axis_1e18_per_ohm_m_s": {"a": {"300 K": [0.099, 0.99, 9.2, 38], "600 K": [0.09, 0.89, 8.1, 34], "900 K": [0.17, 0.72, 6.3, 31]}, "b": {"300 K": [0.034, 0.34, 3.1, 16], "600 K": [0.031, 0.3, 2.7, 14], "900 K": [0.078, 0.25, 2.2, 13]}, "c": {"300 K": [0.026, 0.26, 2.3, 15], "600 K": [0.024, 0.23, 2.2, 16], "900 K": [0.081, 0.22, 1.9, 16]}}, "undoped_seebeck_coefficient_microvolt_per_K": {"300 K": -309, "600 K": -177, "900 K": -141}, "undoped_seebeck_coefficient_with_scattering_by_density_of_states_microvolt_per_K": {"300 K": -389, "600 K": -77, "900 K": 10}, "undoped_seebeck_coefficient_by_axis_microvolt_per_K": {"a": {"300 K": 64, "600 K": 26, "900 K": -14}, "b": {"300 K": -430, "600 K": -261, "900 K": -206}, "c": {"300 K": -784, "600 K": -443, "900 K": -304}}, "undoped_conductivity_over_relaxation_time_1e18_per_ohm_m_s": {"300 K": 2.7e-06, "600 K": 0.0062, "900 K": 0.11}, "undoped_conductivity_over_relaxation_time_by_axis_1e18_per_ohm_m_s": {"a": {"300 K": 3.8e-06, "600 K": 0.0087, "900 K": 0.16}, "b": {"300 K": 2e-06, "600 K": 0.0045, "900 K": 0.08}, "c": {"300 K": 2.4e-06, "600 K": 0.0053, "900 K": 0.091}}, "undoped_carriers_of_each_sign_per_cm3": {"300 K": 20000000000000.0, "600 K": 5.2e+16, "900 K": 1.2e+18}, "fermi_level_below_the_valence_band_top_eV": {"300 K": [-0.06, 0.0, 0.12, 0.37], "600 K": [-0.19, -0.06, 0.09, 0.34], "900 K": [-0.3, -0.16, 0.04, 0.3]}, "conductivity_mass_in_electron_masses": {"300 K": [0.53, 0.53, 0.58, 1.2], "600 K": [0.59, 0.59, 0.65, 1.3], "900 K": [0.73, 0.74, 0.81, 1.4]}, "seebeck_mass_in_electron_masses": {"300 K": [0.61, 0.61, 0.6, 1.2], "600 K": [0.62, 0.62, 0.64, 1.2], "900 K": [0.72, 0.72, 0.77, 1.3]}, "highest_power_factor_over_relaxation_time_1e10_W_per_m_K2_s": {"300 K": 3.7, "600 K": 11, "900 K": 22}, "doping_at_that_power_factor_per_cm3": {"300 K": 4e+19, "600 K": 1e+21, "900 K": 1e+21}, "seebeck_coefficient_at_that_power_factor_microvolt_per_K": {"300 K": 139, "600 K": 71, "900 K": 105}, "with_a_coefficient_of_at_least_100_microvolt_per_K": {"highest_power_factor_over_relaxation_time_1e10_W_per_m_K2_s": {"600 K": 9.5}, "doping_at_that_power_factor_per_cm3": {"600 K": 1e+20}, "seebeck_coefficient_at_that_power_factor_microvolt_per_K": {"600 K": 138}}, "gap_of_these_bands_eV": 0.69}, "ground_state": {"method": "r²SCAN", "program": "dft", "energy_above_hull_meV_per_atom": 0, "magnetic_order": "none"}, "notes_on_the_results": {"notes": ["The bands are r²SCAN's, corrected by a fit to HSE06's own levels at 42 k-points. Near the edges the fit misses a point that is left out of it by about 4 meV, on average.", "The bands have a gap of 0.69 eV, against a gap of 0.21 eV in r²SCAN with spin–orbit coupling. HSE06 was made self-consistent on a thin k-mesh, which can widen a narrow gap by about 0.05 eV.", "Within 0.3 eV of their top, the valence bands have maxima at the zone-boundary point k = (0, 1, 0) (one valley). Here k is in the reciprocal axes of the conventional cell. Valleys with a barrier of under 15 meV between them count as one. Where two bands cross, the interpolation can make the crossing look like a valley.", "The sums count the calculated bands' states within 1.2 eV of the band edges, with BoltzTraP2's limit on the Fermi function's argument (fd._FD_XMAX) set to 60. For the second set, our script finds the mean squared velocity at each energy in bins of 0.005 meV, on up to eight randomly shifted k-meshes.", "BoltzTraP2 interpolated the bands from 1,031 k-points that symmetry leaves distinct, and misses further points near the edges by about 1 meV. The crystal's lattice planes lie up to 8.6 Å apart, so each k-point near a band edge was put on a line of 16 across the zone, at right angles to those planes. As a check, the sums were repeated with lines of half as many, and with a Fourier series that is smoother from one line to the next, each time with other random shifts. That changes the given tables of Seebeck coefficients and conductivities by 2% or less, with a coefficient's size taken as at least 86 μV/K and at most 500.", "The undoped crystal's own electrons and holes change the coefficient by 10 μV/K or more up to 10¹⁹ per cm³ at 900 K, and the second set's often at heavier doping and lower temperature too. Those values hang on the gap, and on giving electrons and holes the same relaxation time.", "The undoped values hang on the gap, and the coefficient above all on the assumption that electrons and holes have the same relaxation time. At 900 K the two sets disagree even in its sign, so the bands alone don't settle it. At 300 and 600 K they hold only for a perfect crystal, since a real one's defects can outnumber so few carriers.", "The highest power factor is sought among the dopings of 10¹⁷ to 10²¹ per cm³ that give the coefficient the carriers' own sign, and leave the Fermi level within 0.5 eV of the gap. At 600 and 900 K it is still rising at one of those limits. At 600 K its coefficient is under 100 μV/K in size, so the carriers' own conduction of heat would leave a poor thermoelectric."]}, "run_times": {"this_property": ["r²SCAN+SOC single point with band energies, 9 runs (10 atoms, 135 k-points): from 13 s (bands at 4 k-points) to 39 s (bands at 88 k-points) on 16 vCPUs (AMD EPYC), summing to 3.8 min.", "Gaussian-process model of a hybrid's correction to the bands, 3 runs: 2 s each on 4 vCPUs (AMD EPYC), summing to 6 s.", "HSE06+SOC single point with band energies, 3 runs (10 atoms, 36 k-points, light settings): from 1.9 min (bands at 9 k-points) to 2.8 min (bands at 12 k-points) on 16 vCPUs (AMD EPYC), summing to 7.0 min.", "r²SCAN+SOC single point with band energies, 6 runs (10 atoms, 135 k-points): from 61 s to 1.9 min (both of those: bands at 117 k-points) on 16 vCPUs (Intel Xeon), summing to 8.0 min.", "BoltzTraP2, band interpolation and Boltzmann transport, 3 runs (10 atoms, 14 bands): from 21 s to 24 s (both of those: 1,031 irreducible k-points) on 4 vCPUs (AMD EPYC), summing to 67 s.", "BoltzTraP2, band interpolation and search for valleys (10 atoms, 14 bands, 339 irreducible k-points): 5 s on 4 vCPUs (AMD EPYC).", "Together these used 5.1 vCPU-hours."]}}